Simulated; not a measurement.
{"formula": "Li4Pu3AsS8", "space_group": "R-3m", "property": "magnetic ground state among collinear orders", "method": {"name": "r²SCAN", "program": "dft", "known_error": "On compounds of Ce, Yb and the actinides in our tests, it told rightly whether a magnet has a net moment or is an antiferromagnet in 29 of 41, and gave moments to 30 of 43 that have no magnetic order."}, "notes": ["The moments are spins alone, and a site's is that within a sphere whose radius is about 0.4 of its atom's shortest bond.", "A label such as S1 counts that element's sites, in the structure's order.", "The values with spin–orbit coupling rest on a further run, with no atom moved and the spins started along c. All the others leave it out. A small change in an actinide's spin doesn't show that the coupling matters little.", "A partly filled 5f shell has several states in r²SCAN, and a calculation can end in one that is up to 0.1 eV per atom above the lowest, with another gap and another ranking of the magnetic orders.", "The moments on plutonium are the spins alone, without the orbital moment, which opposes the spin and is usually as large or larger. The real moments on plutonium, and their order, may be quite different, or they may vanish. With five 5f electrons plutonium's real moment is about 1 μB at most, and with six it is zero, so a larger spin here doesn't mean a larger real moment.", "r²SCAN puts the filled 5f levels of plutonium too high and the empty ones too low, so the real gap may be much wider than r²SCAN's.", "With spin–orbit coupling a gap in r²SCAN is usually too narrow, so it needn't be nearer the real one than the gap without."], "caution": "Some of these results are doubtful; see the notes after them.", "values": {"magnetic_order": "ferromagnetic", "kind_of_order_is_decided_in_this_method": false, "net_moment_μB_per_formula_unit": 15.0, "magnetisation_T": 0.53, "site_moments_μB": {"Pu": 4.7, "As": 0.04, "S1": -0.08, "S2": -0.04}, "with_spin_orbit": {"sizes_of_spin_moments_μB": {"Pu": 4.52}, "net_spin_moment_μB_per_formula_unit": 14.55}, "without_it_on_the_same_k_points": {"sizes_of_spin_moments_μB": {"Pu": 4.7}, "net_spin_moment_μB_per_formula_unit": 15.0}, "list_of_orders": [{"order": "parallel spins", "energy_meV_per_magnetic_atom": 0}, {"order": "spins opposed in none of the Pu–Pu pairs at 3.95 Å and all at 6.53 Å", "energy_meV_per_magnetic_atom": 0.9}, {"order": "spins opposed in 1/3 of the Pu–Pu pairs at 3.95 Å and 1/6 at 6.53 Å", "energy_meV_per_magnetic_atom": 14.7}, {"order": "spins opposed in 1/3 of the Pu–Pu pairs at 3.95 Å and 1/3 at 6.53 Å", "energy_meV_per_magnetic_atom": 14.9}]}, "structure": {"cell": {"a": 7.891, "c": 18.364}, "sites": [["Li", "3a", 0, 0, 0], ["Li", "9e", 0.5, 0, 0], ["Pu", "9d", 0.5, 0, 0.5], ["As", "3b", 0, 0, 0.5], ["S", "6c", 0, 0, 0.2518], ["S", "18h", 0.1583, 0.8417, 0.5822]], "relaxed_in": "r²SCAN", "starting_structure": "a calculated one from the Alexandria database"}, "ground_state": {"method": "r²SCAN", "program": "dft", "energy_above_hull_meV_per_atom": 56}, "notes_on_the_results": {"notes": ["By their coarse meshes of k-points, the list's energies can be several meV off.", "The magnetic order is undecided, since the lowest states are too close to rank with confidence. One of them has opposed spins and no net moment, and the values are for another.", "This is the lowest state found from eight collinear starts. The list's distances and energies, per Pu, are from rougher runs with fewer k-points, on the structure relaxed from parallel spins. With the full k-points, and relaxed only where that promised a gain, the best other state lies 0.9 meV per Pu higher. The list leaves out further states, from +26 up."]}}